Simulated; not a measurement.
{"formula": "NbPtZn", "space_group": "Immm", "property": "electric field gradients and quadrupole couplings", "method": {"name": "r²SCAN", "program": "dft", "known_error": "These runs use's own PAW data, which differ from the ground state's."}, "notes": ["The gradients are for atoms at rest. Vzz is the tensor's principal value of largest size. A coupling is the size of eQVzz/h, for the isotope's tabulated quadrupole moment Q (Stone, IAEA, INDC(NDS)-0833, 2021).", "Spin–orbit coupling is left out, which can move the gradients at and beside Pt. In our tests it moved some heavy elements' by next to nothing, and Bi's in Bi₂Se₃ by over half.", "We haven't compared a gradient at Pt with measurement, so the known error doesn't cover it."], "caution": "Some of these results are doubtful; see the notes after them.", "structure": {"cell": {"a": 4.421, "b": 5.286, "c": 7.844}, "sites": [["Nb", "4g", 0, 0.2534, 0], ["Pt", "4i", 0, 0, 0.3282], ["Zn", "4j", 0.5, 0, 0.1629]], "relaxed_in": "r²SCAN", "starting_structure": "a calculated one from the Open Quantum Materials Database"}, "values": {"sites": {"Nb": {"Vzz_1e21_V_per_m2": -2.0, "asymmetry": 0.68, "isotope": "93Nb", "quadrupole_coupling_size_MHz": 15.4, "highest_NQR_line_MHz": 2.47}, "Pt": {"Vzz_1e21_V_per_m2": 17.7, "asymmetry": 0.63, "Vzz_axis": "along b (towards a neighbouring Zn)"}, "Zn": {"Vzz_1e21_V_per_m2": -2.77, "asymmetry": 0.36, "isotope": "67Zn", "quadrupole_coupling_size_MHz": 8.17, "highest_NQR_line_MHz": 2.39}}}, "ground_state": {"method": "r²SCAN", "program": "dft", "energy_above_hull_meV_per_atom": 10, "magnetic_order": "none"}, "notes_on_the_results": {"notes": ["By Löwdin's projections in the DFT code, Pt's d orbitals hold 9.05 electrons, and dxy + dx²−y² − (dxz + dyz)/2 − dz² is −0.11, with z along the axis of Vzz. These counts move charge from anions to cations, so they compare only between sites with like neighbours, and to about 0.03 electron. A positive imbalance makes Vzz more positive, but uneven p orbitals, which aren't counted, often outweigh it.", "The gradient at Pt is what is left of large parts that cancel.", "At Nb and Zn, a coarser mesh of k-points may change the gradient by up to a quarter, or by 0.04 × 10²¹ V/m² where it is small.", "The remaining notes are on the crystal's structure and ground state.", "The crystal lies 10 meV per atom above another structure of this formula, one built by analogy with a form of LuPtZn, in space group P6_3/mmc."]}, "run_times": {"this_property": ["r²SCAN single point with electric field gradients (6 atoms, 4,608 k-points): 2.9 min on 4 vCPUs (Intel Xeon).", "r²SCAN single point with electric field gradients on a coarser k-mesh as a check (6 atoms, 2,025 k-points): 38 s on 4 vCPUs (Intel Xeon).", "r²SCAN single point (6 atoms, 1,152 k-points): 24 s on 4 vCPUs (AMD EPYC).", "Together these used 16 vCPU-minutes."]}}